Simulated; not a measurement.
{"formula": "Ag3P11", "space_group": "Cm", "property": "electric field gradients and quadrupole couplings", "method": {"name": "r²SCAN", "program": "dft", "known_error": "In our tests on 74 crystals, 83 quadrupole couplings of various elements lay typically 10% from the measured ones, and within 25% four times in five, though small ones can be far off."}, "notes": ["The gradients are for atoms at rest. Vzz is the tensor's principal value of largest size. A site's number counts its element's sites in the structure's order."], "caution": "Some of these results are doubtful; see the notes after them.", "values": {"sites": {"Ag1": {"Vzz_1e21_V_per_m2": -7.34, "asymmetry": 0.04, "Vzz_axis": "towards a neighbouring P"}, "Ag2": {"Vzz_1e21_V_per_m2": -6.83, "asymmetry": 0.15, "Vzz_axis": "towards a neighbouring P"}, "Ag3": {"Vzz_1e21_V_per_m2": 2.67, "asymmetry": 0.17, "Vzz_axis": "along b"}, "P1": {"Vzz_1e21_V_per_m2": -9.53, "asymmetry": 0.78}, "P2": {"Vzz_1e21_V_per_m2": -9.4, "asymmetry": 1.0}, "P3": {"Vzz_1e21_V_per_m2": -8.83, "asymmetry": 0.89}, "P4": {"Vzz_1e21_V_per_m2": -7.14, "asymmetry": 0.09}, "P5": {"Vzz_1e21_V_per_m2": -8.46, "asymmetry": 0.03}, "P6": {"Vzz_1e21_V_per_m2": -10.0, "asymmetry": 0.35}, "P7": {"Vzz_1e21_V_per_m2": -8.48, "asymmetry": 0.1}}}, "structure": {"cell": {"a": 13.048, "b": 7.585, "c": 6.637, "beta": 118.92}, "sites": [["Ag", "2a", 0, 0, 0], ["Ag", "2a", 0.2929, 0, 0.027], ["Ag", "2a", 0.5896, 0, 0.7993], ["P", "2a", 0.0839, 0, 0.7258], ["P", "2a", 0.4926, 0, 0.0499], ["P", "2a", 0.811, 0, 0.0413], ["P", "4b", 0.0217, 0.2443, 0.5283], ["P", "4b", 0.081, 0.2711, 0.2634], ["P", "4b", 0.2635, 0.3506, 0.4993], ["P", "4b", 0.334, 0.2774, 0.2689]], "relaxed_in": "r²SCAN", "starting_structure": "a measured one from the Crystallography Open Database"}, "ground_state": {"method": "r²SCAN", "program": "dft", "energy_above_hull_meV_per_atom": 0, "magnetic_order": "none"}, "notes_on_the_results": {"notes": ["By Löwdin's projections, Ag1's d orbitals hold 9.82 electrons, and dxy + dx²−y² − (dxz + dyz)/2 − dz² is +0.02, with z along the axis of Vzz; Ag2's d orbitals hold 9.81 electrons, and dxy + dx²−y² − (dxz + dyz)/2 − dz² is +0.02, with z along the axis of Vzz; Ag3's d orbitals hold 9.80 electrons, and dxy + dx²−y² − (dxz + dyz)/2 − dz² is 0.00, with z along the axis of Vzz. These counts move charge from anions to cations, so they compare only between sites with like neighbours, and to about 0.03 electron. A positive imbalance makes Vzz more positive, but uneven p orbitals, which aren't counted, often outweigh it.", "Where the asymmetry is near 1, Vzz's sign and axis say little.", "The remaining notes are on the crystal's structure and ground state.", "At its size, the gap in r²SCAN is typically 20 to 40% too narrow, by our tests, and can be under half the real one."]}, "run_times": {"this_property": ["r²SCAN single point with electric field gradients (14 atoms, 144 k-points): 8 s on 16 vCPUs (AMD EPYC).", "r²SCAN single point (14 atoms, 144 k-points): 17 s on 16 vCPUs (Intel Xeon).", "Together these used 6.7 vCPU-minutes."]}}